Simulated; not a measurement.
{"formula": "CrSb2S6", "space_group": "C2/m", "property": "one free layer's structure and bands, and the energy to peel it off the crystal", "method": {"name": "r²SCAN+rVV10", "program": "dft", "known_error": "Layers with moments or a Hubbard U are all but untested against measurement, and in our tests of r²SCAN+rVV10 on others its exfoliation energies lay within the wide scatter of measurements for three crystals and 35% under the one measurement for a fourth, and of gapless layers only graphene has been compared, whose work function it put 0.3 eV too low."}, "notes": ["The layer's values leave out spin–orbit coupling.", "The free layer keeps the order of spins that it has within the crystal, and no other was tried.", "r²SCAN can give a metal moments that the real one lacks, so the layer's may be false, and so may the bands that it has with them.", "The shortest contact between the crystal's layers is S–S.", "The layer was relaxed with about 14 Å of vacuum between its images, keeping its symmetry, and wasn't tested for distortions or unstable vibrations. Its cell is converged to about 0.3% by its stress, with any steps made between relaxations in fixed cells.", "The space group and the ground state are the bulk crystal's, as are the sizes of the errors in the later notes, though their warnings about the method hold for the layer too.", "The remaining notes are on the crystal's structure and ground state.", "Without a U, r²SCAN+rVV10 can turn an insulating sulfide or selenide with moments into a metal, as r²SCAN did GaV₄S₈ in our tests, though most such metals had no gap in HSE06 either.", "r²SCAN+rVV10 can give a metal moments that are too large, or that the real one lacks, and can choose the wrong order."], "caution": "The crystal's structure or ground state is in some doubt; see the notes after the results.", "values": {"exfoliation_energy_meV_per_Å2": 18.4, "exfoliation_energy_meV_per_atom": 69, "layer_band_gap_eV": 0.0, "layer_states_at_fermi_level_per_eV_per_atom": 0.4, "layer_work_function_eV": 5.55, "layer_magnetic_order": "antiferromagnetic", "layer_thickness_between_outermost_nuclei_Å": 3.0, "layer_strain_when_freed_percent": 0.0, "layer_spacing_in_the_crystal_Å": 5.85, "shortest_contact_between_layers_Å": 3.52}, "structure": {"free_layer": {"layer_group_in_its_standard_setting": "c2/m11", "cell": {"a": 3.601, "b": 18.626, "gamma": 90.0}, "columns": ["element", "x", "y", "height_Å", "moment_within_its_sphere_μB"], "atoms": [["Cr", 0.0, 0.0, 0.0, 2.62], ["Cr", 0.5, 0.5, 0.0, -2.62], ["Sb", 0.0, 0.6615, -0.03, 0.02], ["Sb", 0.5, 0.1615, -0.03, -0.02], ["Sb", 0.0, 0.3385, 0.03, 0.03], ["Sb", 0.5, 0.8385, 0.03, -0.03], ["S", 0.0, 0.2235, -1.501, 0.0], ["S", 0.5, 0.7235, -1.501, 0.0], ["S", 0.0, 0.8964, -1.424, -0.05], ["S", 0.5, 0.3964, -1.424, 0.05], ["S", 0.0, 0.5489, -1.357, 0.08], ["S", 0.5, 0.0489, -1.357, -0.08], ["S", 0.0, 0.4511, 1.357, 0.08], ["S", 0.5, 0.9511, 1.357, -0.08], ["S", 0.0, 0.1036, 1.424, -0.05], ["S", 0.5, 0.6036, 1.424, 0.05], ["S", 0.0, 0.7765, 1.501, 0.0], ["S", 0.5, 0.2765, 1.501, 0.0]], "relaxed_in": "r²SCAN+rVV10"}, "bulk_crystal": {"cell": {"a": 15.557, "b": 3.601, "c": 7.197, "beta": 103.2}, "sites": [["Cr", "2a", 0, 0, 0], ["Sb", "4i", 0.3394, 0, 0.6729], ["S", "4i", 0.1587, 0, 0.074], ["S", "4i", 0.1653, 0, 0.5889], ["S", "4i", 0.5033, 0, 0.7743]], "relaxed_in": "r²SCAN+rVV10", "starting_structure": "a calculated one from the Alexandria database"}}, "ground_state": {"method": "r²SCAN+rVV10", "program": "dft", "energy_above_hull_meV_per_atom": 57, "magnetic_order": "antiferromagnetic", "kind_of_order_is_decided_in_this_method": false}, "notes_on_the_results": {"notes": ["The cell given is the layer's magnetic one, with 2 times the area of its chemical cell.", "The remaining notes are on the crystal's structure and ground state.", "The magnetic order is undecided, since the lowest states are too close to rank with confidence."]}, "run_times": {"this_property": ["r²SCAN+rVV10 single point, 9 runs (18 atoms, spin-polarised): from 12 s (45 k-points, cell with vacuum) to 98 s (540 k-points) on 16 vCPUs (AMD EPYC), summing to 8.6 min.", "r²SCAN+rVV10 relaxation in a fixed cell, 3 runs (18 atoms, 45 k-points, spin-polarised, cell with vacuum, 4 steps): 25 to 30 s each on 16 vCPUs (AMD EPYC), summing to 83 s.", "r²SCAN+rVV10 single point with band energies (18 atoms, 45 k-points, bands at 74 k-points, spin-polarised, cell with vacuum): 80 s on 16 vCPUs (AMD EPYC).", "Together these used 3.0 vCPU-hours."]}}